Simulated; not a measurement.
{"formula": "C7H10N6O8S", "space_group": "P-1", "property": "Bader charges", "method": {"name": "r²SCAN+rVV10, with Bader's analysis of the density", "program": "our DFT code", "known_error": "In our tests on over 100 crystals, our DFT code's and VASP's mean charges of an element differed by 0.01 e in the median, and by about 0.3 e at most, in perchlorates, where our DFT code's match a calculation with all the electrons."}, "notes": ["Sites are numbered by element in the order of the structure's list, and are given only where an element's atoms differ by 0.05 e or more.", "A Bader charge is not an oxidation state: in a salt it's usually smaller, and in an alloy it also counts how the atoms share the space.", "Our own script averages the atoms' charges, and gives any maximum of the density on a bond between two like atoms of a non-metal or metalloid to those atoms."], "caution": "The crystal's structure or ground state is in some doubt; see the notes after the results.", "structure": {"cell": {"a": 6.876, "b": 9.791, "c": 9.958, "alpha": 94.56, "beta": 102.69, "gamma": 110.07}, "sites": [["C", "2i", -0.0033, 0.0122, 0.2172], ["C", "2i", 0.0057, 0.2254, 0.7272], ["C", "2i", 0.0736, 0.1403, 0.8179], ["C", "2i", 0.1364, 0.8437, 0.4002], ["C", "2i", 0.1392, 0.0813, 0.3451], ["C", "2i", 0.2241, 0.0031, 0.4461], ["C", "2i", 0.3767, 0.7987, 0.1285], ["H", "2i", 0.0624, 0.9233, 0.853], ["H", "2i", 0.0707, 0.3446, 0.7544], ["H", "2i", 0.2635, 0.5349, 0.0961], ["H", "2i", 0.2435, 0.534, 0.2618], ["H", "2i", 0.3036, 0.5631, 0.6344], ["H", "2i", 0.3475, 0.6199, 0.7923], ["H", "2i", 0.4168, 1.008, 0.1016], ["H", "2i", 0.4657, 0.5196, 0.2247], ["H", "2i", 0.4414, 0.0085, 0.7352], ["H", "2i", 0.4696, 0.2279, 0.6752], ["O", "2i", 0.1639, 0.3041, 0.279], ["O", "2i", 0.1912, 0.6291, 0.4416], ["O", "2i", 0.2556, 0.795, 0.6189], ["O", "2i", 0.2634, 0.1371, 0.0373], ["O", "2i", 0.3026, 0.349, 0.9732], ["O", "2i", 0.2947, 0.3046, 0.4974], ["O", "2i", 0.34, 0.5384, 0.7266], ["O", "2i", 0.3637, 0.0643, 0.5575], ["N", "2i", 0.199, 0.7515, 0.4922], ["N", "2i", 0.2047, 0.2398, 0.3763], ["N", "2i", 0.2225, 0.2134, 0.9508], ["N", "2i", 0.3479, 0.5679, 0.2006], ["N", "2i", 0.4455, 0.7221, 0.2236], ["N", "2i", 0.4647, 0.9446, 0.1662], ["S", "2i", 0.1991, 0.7144, 0.9728]], "relaxed_in": "r²SCAN+rVV10", "starting_structure": "a measured one from the Crystallography Open Database"}, "values": {"mean_charges_e": {"C": 0.4, "H": 0.47, "O": -0.69, "N": -0.33, "S": -0.06}, "charges_of_unlike_sites_e": {"C1": 0.06, "C2": 0.04, "C3": 0.31, "C4": 0.27, "C5": 0.26, "C6": 1.03, "C7": 0.83, "H1": 0.19, "H2": 0.19, "H3": 0.5, "H4": 0.5, "H5": 0.62, "H6": 0.61, "H7": 0.49, "H8": 0.57, "H9": 0.52, "H10": 0.55, "O1": -0.51, "O2": -0.53, "O3": -0.49, "O4": -0.53, "O5": -0.51, "O6": -0.5, "O7": -1.2, "O8": -1.22, "N1": 0.32, "N2": 0.34, "N3": 0.33, "N4": -0.78, "N5": -0.9, "N6": -1.31}, "mean_basin_volumes_Å3": {"C": 8.4, "H": 2.8, "O": 15.7, "N": 9.8, "S": 30.2}}, "ground_state": {"method": "r²SCAN+rVV10", "program": "our DFT code", "energy_above_hull_meV_per_atom": 467, "magnetic_order": "none"}, "notes_on_the_results": {"notes": ["The remaining notes are on the crystal's structure and ground state.", "Its volume ends 7% smaller than in the measured structure from which it began. The calculation leaves out thermal and zero-point expansion.", "In our tests on crystals of molecules, so narrow a gap in r²SCAN+rVV10 was typically 25 to 40% narrower than HSE06's, which may itself be too narrow."]}, "run_times": {"this_property": ["Our DFT code, r²SCAN+rVV10 single point with Bader charges (64 atoms, 72 k-points): 38 s on 16 vCPUs (AMD EPYC)."]}}